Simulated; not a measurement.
{"formula": "IrSbP", "space_group": "P2_1/c", "property": "band gap under pressure", "method": {"name": "r²SCAN, from cells of slightly less and more volume with the shape and atoms relaxed, at 0 K", "program": "dft", "known_error": "In our tests of r²SCAN on nine mostly stiff crystals without moments, the gap's dE/d ln V was on average 1.0 eV from the measured one and its dE/dP 7 meV per GPa, though a soft crystal's error per GPa can be many times that."}, "notes": ["The slopes leave out spin–orbit coupling, which can change them."], "caution": "The crystal's structure or ground state is in some doubt; see the notes after the results.", "values": {"gap_slope_with_pressure_meV_per_GPa": 9.6, "gap_slope_with_log_volume_eV": -1.58, "least_direct_gap_slope_with_log_volume_eV": -3.84, "hydrostatic_bulk_modulus_GPa": 164}, "structure": {"cell": {"a": 6.246, "b": 6.19, "c": 6.265, "beta": 112.44}, "sites": [["Ir", "4e", 0.2058, 0.0168, 0.2018], ["Sb", "4e", 0.3434, 0.623, 0.1372], ["P", "4e", 0.1487, 0.136, 0.8254]], "relaxed_in": "r²SCAN", "starting_structure": "a calculated one from the Alexandria database"}, "ground_state": {"method": "r²SCAN", "program": "dft", "energy_above_hull_meV_per_atom": 0, "band_gap_eV": 1.09, "band_gap_with_spin_orbit_eV": 1.04, "magnetic_order": "none"}, "notes_on_the_results": {"notes": ["With 2% less and more volume (steps of 0.02 in ln V), and the shape and atoms relaxed, the pressure changes by +3.45 and −3.12 GPa, which is a bulk modulus of 164 GPa. Each 1% of volume changes a by 0.35%, b by 0.29% and c by 0.32%, and the angles too.", "The r²SCAN gap changes by +32 meV when squeezed and by −32 meV when stretched, so dE/d ln V is −1.58 eV and dE/dP is 9.6 meV per GPa.", "The least direct gap changes by +78 meV when squeezed and by −75 meV when stretched, so its dE/d ln V is −3.84 eV and its dE/dP is 23.3 meV per GPa.", "The remaining notes are on the crystal's structure and ground state.", "Without spin–orbit coupling, a narrow gap in r²SCAN of a compound of Sb, Te, Hg or Tl can be too wide as well as too narrow."]}, "run_times": {"this_property": ["r²SCAN relaxation in a fixed cell, 7 runs (12 atoms, 180 k-points): from 13 s to 22 s (both of those: 4 steps) on 16 vCPUs (AMD EPYC), summing to 2.3 min.", "r²SCAN single point with band energies, 3 runs (12 atoms): from 19 s to 20 s (both of those: 48 k-points, bands at 56 k-points) on 4 vCPUs (AMD EPYC), summing to 58 s.", "Together these used 40 vCPU-minutes."]}}